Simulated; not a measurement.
{"formula": "TlInCl2", "space_group": "Amm2", "property": "relaxed structure and formation energy", "method": {"name": "r²SCAN+rVV10", "program": "our DFT code"}, "notes": ["A learned potential took the relaxation's first steps, and DFT finished it. No distortion of lower symmetry was looked for, except any that an order of spins or orbitals brings, so the crystal may be unstable against one.", "The values with spin–orbit coupling rest on a further run, with no atom moved. All the others leave it out. In our tests on six compounds, our DFT code and VASP differed by 0.01 eV per atom on average in the coupling's effect on the formation energy.", "The hull is built from a list of measured and predicted phases of these elements, in the same method. Most of those were relaxed by a learned potential and then loosely by DFT, which in a few left the potential's cell as it was.", "Without spin–orbit coupling, which lowers free atoms of Tl, Pb, Bi and Po, the cohesive energy is too high.", "A label such as Cl1 counts that element's sites, in the structure's order.", "The formation energy is relative to hcp Tl, fcc In and Cl₂ molecules.", "Our list of phases has no other structure of this formula, so none was compared.", "Without spin–orbit coupling, the gap in r²SCAN+rVV10 of a halide of Tl or Pb is typically about 10% too narrow.", "With spin–orbit coupling a gap in r²SCAN+rVV10 is usually too narrow, so it needn't be nearer the real one than the gap without."], "structure": {"cell": {"a": 4.532, "b": 4.193, "c": 12.15}, "sites": [["Tl", "2a", 0, 0, 0], ["In", "2b", 0.5, 0, 0.2162], ["Cl", "2a", 0, 0, 0.7468], ["Cl", "2b", 0.5, 0, 0.4385]], "relaxed_in": "r²SCAN+rVV10", "before_relaxation": {"source": "a calculated one from the Alexandria database", "space_group": "Amm2", "cell": {"a": 4.574, "b": 4.401, "c": 12.568}, "sites": [["Tl", "2a", 0, 0, 0], ["In", "2b", 0.5, 0, 0.2304], ["Cl", "2a", 0, 0, 0.7548], ["Cl", "2b", 0.5, 0, 0.4526]]}}, "values": {"formation_energy_eV_per_atom": -1.105, "energy_above_hull_meV_per_atom": 27, "cohesive_energy_eV_per_atom": 3.01, "band_gap_eV": 1.72, "gap_is_direct": false, "least_direct_gap_eV": 1.82, "density_g_per_cm3": 5.61, "volume_Å3_per_atom": 28.86, "magnetic_order": "none", "formation_energy_with_spin_orbit_eV_per_atom": -1.059, "band_gap_with_spin_orbit_eV": 1.47, "least_direct_gap_with_spin_orbit_eV": 1.57, "dimensions_of_bonding": 3, "is_polar": true, "nearest_neighbours_Å": {"In–Cl": 2.7, "Tl–Cl": 3.08}, "neighbours": {"Tl": "7 Cl (1 at 3.08, 4 at 3.18 and 2 at 3.66 Å) and 2 In at 3.47 Å", "In": "5 Cl (1 at 2.70 and 4 at 3.11 Å) and 2 Tl at 3.47 Å", "Cl1": "3 Tl (1 at 3.08 and 2 at 3.66 Å) and 4 In at 3.11 Å", "Cl2": "1 In at 2.70 Å and 4 Tl at 3.18 Å"}, "lowest_mixture_of_other_formulas": [{"formula": "Tl3InCl6", "space_group": "P4_2/m", "share_of_atoms": 0.833, "formation_energy_eV_per_atom": -1.358, "structure_is_by_analogy": true}, {"formula": "In", "share_of_atoms": 0.167}], "energy_above_that_mixture_meV_per_atom": 27}, "notes_on_the_results": {"notes": ["Through its 7 Cl, Tl shares faces with 2 Tl, edges with 2 Tl and 6 In, and corners with 8 Tl and 4 In. Through its 5 Cl, In shares edges with 6 Tl and 4 In, and corners with 4 Tl and 4 In (In–Cl–In 166°).", "The relaxed crystal is itself among the listed phases, one from Alexandria.", "No moments survive from a start with parallel spins.", "The band gap is indirect, from a point near k = (0, 0.52, 0.02) to a point near k = (0, 0.44, 0). At their nearest, the two edges' k-points lie 0.13 Å⁻¹ apart. The least direct gap lies at a point near k = (0, 0.47, 0). Here k is in the reciprocal axes of the conventional cell."], "on_the_method": {"known_error": "On compounds with a large volume per atom in our tests, it missed measured formation enthalpies by 0.06 eV per atom and volumes by 1.7% on average. Its competing phases and elements may have used any of our builds. Put on one zero, their energies agreed within 0.13 meV per atom in nine of ten, but about one magnetic run in fifty ended in another state."}}, "run_times": {"relaxation_and_ground_state": ["The learned potential PET-MAD, first guess at the structure, which DFT may not use (4 atoms): 12 s on 4 vCPUs (AMD EPYC).", "Our DFT code, r²SCAN+rVV10 single point, 2 runs (4 atoms): 7 s (72 k-points, spin-polarised) and 7 s (75 k-points) on 4 vCPUs.", "Our DFT code, r²SCAN+rVV10 relaxation, 2 runs (4 atoms): 12 s (72 k-points, 8 steps) and 13 s (324 k-points, 4 steps) on 4 vCPUs.", "Our DFT code, r²SCAN+rVV10 single point with band energies, 3 runs (4 atoms, 72 k-points): from 7 s (bands at 50 k-points) to 14 s (bands at 106 k-points) on 4 vCPUs (Intel Xeon), summing to 31 s.", "Our DFT code, r²SCAN+rVV10+SOC single point with band energies (4 atoms, 75 k-points, bands at 12 k-points): 11 s on 4 vCPUs (Intel Xeon).", "Our DFT code, r²SCAN+rVV10+SOC single point with band energies (4 atoms, 75 k-points, with a search for the band edges over many further k-points): 6 s on 16 vCPUs (AMD EPYC).", "Together these used 7.8 vCPU-minutes."]}}